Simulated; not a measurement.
{"formula": "Co3SnO8", "space_group": "P6_3mc", "property": "Mössbauer parameters", "of": {"nucleus": "119Sn"}, "method": {"name": "r²SCAN", "program": "dft", "known_error": "In our tests its isomer shifts missed 27 measured ones by 0.12 mm/s on average, and its splittings were typically a quarter off, and too large for tin(II)."}, "notes": ["The parameters are for atoms at rest. Velocities are for the γ ray of 23.87 keV. They are calculated without the U, on the structure and in the magnetic order that r²SCAN+U gave. The splitting has the sign of eQVzz, for the excited level's tabulated quadrupole moment Q of −132 mb (Stone, IAEA, INDC(NDS)-0833, 2021).", "The hyperfine field rests on the calculated magnetic order, leaves out its orbital and dipolar parts, and isn't given as a value. At Sb in Pd₂MnSb it was 15% too large (Phys. Rev. C 13, OSTI 7362589).", "The isomer shift is against CaSnO₃ or SnO₂, from the density at the nucleus by a straight line that is fitted to the measured shifts of 27 sites. How well it ranks similar crystals hasn't been tested.", "Spin–orbit coupling is left out, which can move the gradients at and beside Sn. In our tests it moved some heavy elements' by next to nothing, and Bi's in Bi₂Se₃ by over half.", "The gradients are those of the magnetic state, whose order, uneven filling of the orbitals or slight distortion can give a site a gradient or an asymmetry that the structure's symmetry forbids.", "The remaining notes are on the crystal's structure and ground state.", "In our tests on oxides, the gap in r²SCAN with a U missed measured ones by 0.5 eV on average, and was about as often too wide as too narrow.", "r²SCAN+U can choose the wrong magnetic order, or give one to a crystal that really has none."], "caution": "The crystal's structure or ground state is in some doubt; see the notes after the results.", "structure": {"cell": {"a": 5.61, "c": 9.236}, "sites": [["Co", "6c", 0.1675, 0.8325, 0], ["Sn", "2b", "1/3", "2/3", 0.2785], ["O", "2a", 0, 0, 0.105], ["O", "2b", "1/3", "2/3", 0.8937], ["O", "6c", 0.1571, 0.8429, 0.3959], ["O", "6c", 0.4838, 0.5162, 0.1129]], "relaxed_in": "r²SCAN+U (U = 2.3 eV on Co)", "starting_structure": "a calculated one from the Alexandria database"}, "values": {"sites": {"Sn": {"isomer_shift_mm_per_s": 0.28, "quadrupole_splitting_mm_per_s": 0.56, "Vzz_1e21_V_per_m2": -6.71, "asymmetry": 0, "Vzz_axis": "along c", "contact_hyperfine_field_T": null}}}, "ground_state": {"method": "r²SCAN+U", "program": "dft", "energy_above_hull_meV_per_atom": 187, "magnetic_order": "ferromagnetic", "kind_of_order_is_decided_in_this_method": false}, "notes_on_the_results": {"notes": ["At Sn the calculation gives a contact hyperfine field of −2.0 T, counted as positive along the crystal's net spin moment.", "By Löwdin's projections, Sn's valence shell holds 0.85 s and 1.40 p electrons, of which the p orbital along the axis of Vzz holds 0.50 electrons, and the two across it 0.45 each on average. These counts move charge from anions to cations, so they compare only between sites with like neighbours, and to about 0.03 electron. In our tests an imbalance of under 0.2 electron followed the gradient poorly. In a few test crystals an s electron was worth about +3.6 mm/s of shift, and a p electron −0.4.", "The remaining notes are on the crystal's structure and ground state.", "The magnetic order is undecided, since the lowest states are too close to rank with confidence.", "The electrons with a U may settle in several states, and this is the lowest that a search found in this cell."]}, "run_times": {"this_property": ["r²SCAN single point (24 atoms, 48 k-points, spin-polarised): 57 s on 4 vCPUs (AMD EPYC).", "r²SCAN single point, 2 runs (24 atoms, 196 k-points, spin-polarised): 44 to 51 s each on 16 vCPUs (AMD EPYC).", "r²SCAN single point with electric field gradients (24 atoms, 196 k-points, spin-polarised): 44 s on 16 vCPUs (AMD EPYC).", "Together these used 41 vCPU-minutes."]}}